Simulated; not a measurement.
{"formula": "TaNbFe", "space_group": "Ima2", "property": "electric field gradients and quadrupole couplings", "method": {"name": "r²SCAN", "program": "dft", "known_error": "In our tests on 74 crystals, none a known magnet or with a U, 83 quadrupole couplings lay typically 10% from the measured ones, but small ones can be far off, and in four salts with nearly degenerate d orbitals Fe's Mössbauer splittings were mostly 1.6 to 3 times too large."}, "notes": ["The gradients are for atoms at rest. Vzz is the tensor's principal value of largest size. A coupling is the size of eQVzz/h, for the isotope's tabulated quadrupole moment Q (Stone, IAEA, INDC(NDS)-0833, 2021).", "Spin–orbit coupling is left out, which can move the gradients at and beside Ta. In our tests it moved some heavy elements' by next to nothing, and Bi's in Bi₂Se₃ by over half.", "The gradients are those of the magnetic state, whose order, uneven filling of the orbitals or slight distortion can give a site a gradient or an asymmetry that the structure's symmetry forbids. Where it makes a site's atoms differ, the largest is given. An NQR line leaves out the hyperfine field of that order, which would split it.", "The remaining notes are on the crystal's structure and ground state.", "r²SCAN puts the magnetic metals Cr, Fe and Co too low in energy beside many of their compounds, so one that has been made can seem unstable, most of all where that element is among its competing phases.", "r²SCAN can give a metal moments that are too large, or that the real one lacks, and can choose the wrong order."], "caution": "Some of these results are doubtful; see the notes after them.", "values": {"sites": {"Ta": {"Vzz_1e21_V_per_m2": 13.7, "asymmetry": 0.63, "isotope": "181Ta", "quadrupole_coupling_size_MHz": 1052, "highest_NQR_line_MHz": 216}, "Nb": {"Vzz_1e21_V_per_m2": 4.35, "asymmetry": 0.48, "Vzz_axis": "towards a neighbouring Ta", "isotope": "93Nb", "quadrupole_coupling_size_MHz": 33.7, "highest_NQR_line_MHz": 5.51}, "Fe": {"Vzz_1e21_V_per_m2": -0.71, "asymmetry": 0.5}}}, "structure": {"cell": {"a": 4.959, "b": 6.185, "c": 6.185}, "sites": [["Ta", "4b", 0.25, 0.1594, 0], ["Nb", "4b", 0.25, 0.6608, 0.1798], ["Fe", "4a", 0, 0, 0.3401]], "relaxed_in": "r²SCAN", "starting_structure": "a calculated one from the Alexandria database"}, "ground_state": {"method": "r²SCAN", "program": "dft", "energy_above_hull_meV_per_atom": 88, "magnetic_order": "antiferromagnetic"}, "notes_on_the_results": {"notes": ["By Löwdin's projections, Nb's d orbitals hold 4.41 electrons, and dxy + dx²−y² − (dxz + dyz)/2 − dz² is −0.08, with z along the axis of Vzz. These counts move charge from anions to cations, so they compare only between sites with like neighbours, and to about 0.03 electron. A positive imbalance makes Vzz more positive, but uneven p orbitals, which aren't counted, often outweigh it.", "At Ta and Fe, a coarser mesh of k-points may change the gradient by up to a quarter, or by 0.04 × 10²¹ V/m² where it is small."]}, "run_times": {"this_property": ["r²SCAN single point with electric field gradients, 2 runs (12 atoms, spin-polarised): 40 s (480 k-points) and 72 s (1,008 k-points) on 16 vCPUs (AMD EPYC).", "r²SCAN single point (12 atoms, 480 k-points, spin-polarised): 46 s on 16 vCPUs (AMD EPYC).", "Together these used 42 vCPU-minutes."]}}